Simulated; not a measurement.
{"formula": "AlN", "space_group": "F-43m", "property": "the electronic and static permittivities, Born charges and optical vibrations at Γ", "method": {"name": "the dielectric response, starting from the crystal as relaxed in r²SCAN0", "program": "our DFT code", "run_in": "r²SCAN0", "as_run": ["Our DFT code calculated the response to a field and the vibrations at Γ by perturbation theory in r²SCAN0, for the relaxed crystal."], "by_quantity": ["birefringence: r²SCAN0, of the electrons alone, at long wavelengths; in size", "refractive index: r²SCAN0, of the electrons alone, at long wavelengths"], "in_general": "Perturbation theory gives the electronic permittivity and, except in most magnets, the Born charges. Where it can't take the ground state's functional, another stands in. Harmonic vibrations give the ions' part. Against measurements, r²SCAN's electronic permittivity was typically 5% off (HSE06's 2%), at worst 31% high or 66% low, and the top frequency 3%. Across 120 crystals, r²SCAN's static permittivity was typically 4% off below 20, and 21% above. Our DFT code gives the electrons' response and force constants. A repeat uses VASP. Our own scripts take slopes where runs give only forces or Berry phases, impose symmetry and sum rules, find the modes, and apply Gonze and Lee's formulas."}, "notes": ["Our DFT code calculated the response to a field and the vibrations at Γ by perturbation theory in r²SCAN0, for the relaxed crystal."], "values": {"electronic_permittivity": 3.99, "static_permittivity": 7.7, "refractive_index": 1.998, "birefringence": 0, "lowest_optical_vibration_at_Γ_in_cm⁻¹": 680, "highest_vibration_at_Γ_without_the_longitudinal_shift_in_cm⁻¹": 680, "highest_vibration_at_Γ_with_the_longitudinal_shift_in_cm⁻¹": 942}, "structure": {"cell": {"a": 4.347}, "sites": [["Al", "4a", 0, 0, 0], ["N", "4c", 0.25, 0.25, 0.25]], "relaxed_in": "r²SCAN0", "starting_structure": "a calculated one from the Materials Cloud three-dimensional crystals database, as copied in the data set Massive Atomic Diversity"}, "notes_on_the_results": {"notes": ["Electronic permittivity ε∞, with the ions held: 3.99. Well below the gap and above the vibrations, the mean gives a refractive index of 1.998.", "Born charges in e, as means over directions: Al +2.56, N −2.56.", "Static permittivity, with the ions free and the cell held: 7.67. The ions' part comes from the vibration at 680 cm⁻¹, whose kinetic energy is 66% N and 34% Al.", "Optical vibrations at Γ, without the longitudinal shift, in cm⁻¹: 680* (×3). Those marked * are infrared-active. With the field that a long polar wave brings, the highest frequency in any direction is 942 cm⁻¹."]}, "run_times": {"this_calculation": ["Our DFT code, r²SCAN0 DFPT Γ-point phonons with their ground state (2 atoms, 432 k-points): 15 s on 16 vCPUs (Intel Xeon).", "Our DFT code, r²SCAN0 single point (2 atoms, 5×5×5 k-mesh): 2 s on 16 vCPUs (Intel Xeon).", "Our DFT code, r²SCAN0 DFPT permittivity and Born charges with their ground state, 2 runs (2 atoms): 9 s (5×5×5 k-mesh) and 13 s (432 k-points) on 16 vCPUs.", "Together these used 10 vCPU-minutes."]}}